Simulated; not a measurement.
{"formula": "Eu2HoTaO6", "space_group": "P2_1/c", "property": "band gap and magnetic moments under pressure", "method": {"name": "r²SCAN, from cells of slightly less and more volume with the shape and atoms relaxed, at 0 K", "program": "our DFT code", "known_error": "In our tests of r²SCAN on nine mostly stiff crystals without moments, the gap's dE/d ln V was on average 1.0 eV from the measured one and its dE/dP 7 meV per GPa, though a soft crystal's error per GPa can be many times that, and those tests say nothing of a magnet's slopes; none of those tests used our PAW files with 4f in the core."}, "notes": ["With 4f held in the core, the band edges are those of the other electrons, and the real crystal may have a 4f level between them.", "The slopes leave out spin–orbit coupling, which can change them.", "The remaining notes are on the crystal's structure and ground state.", "Ho is calculated as trivalent, with its 4f electrons held in the core, so their moment and levels are left out. Its PAW file is pslibrary's, regenerated with an added f projector that was set by agreement with VASP.", "r²SCAN can make the volume of a compound of divalent Eu 5% too small.", "r²SCAN puts europium's filled 4f states too high, so the real gap may be much wider than r²SCAN's.", "With spin–orbit coupling a gap in r²SCAN is usually too narrow, so it needn't be nearer the real one than the gap without.", "r²SCAN can choose the wrong magnetic order, or give one to a crystal that really has none."], "caution": "Some of these results are doubtful; see the notes after them.", "structure": {"cell": {"a": 5.75, "b": 5.871, "c": 9.983, "beta": 124.93}, "sites": [["Eu", "4e", 0.2621, 0.0456, 0.7497], ["Ho", "2a", 0, 0, 0], ["Ta", "2d", 0.5, 0, 0.5], ["O", "4e", 0.1738, 0.0275, 0.2649], ["O", "4e", 0.2694, 0.6962, 0.0464], ["O", "4e", 0.3582, 0.2233, 0.0509]], "relaxed_in": "r²SCAN", "starting_structure": "a calculated one from the Materials Project"}, "values": {"gap_slope_with_pressure_meV_per_GPa": -0.8, "gap_slope_with_log_volume_eV": 0.13, "least_direct_gap_slope_with_log_volume_eV": 0.04, "log_moment_slope_with_log_volume": 0.05, "hydrostatic_bulk_modulus_GPa": 156}, "ground_state": {"method": "r²SCAN", "program": "Our DFT code, and our DFT code for spin–orbit coupling", "energy_above_hull_meV_per_atom": 0, "band_gap_eV": 0.58, "band_gap_with_spin_orbit_eV": 0.3, "magnetic_order_without_the_4f_moments_of_Ho": "antiferromagnetic"}, "notes_on_the_results": {"notes": ["With 2% less and more volume (steps of 0.02 in ln V), and the shape and atoms relaxed, in the same magnetic order, the pressure changes by +3.26 and −2.99 GPa, which is a bulk modulus of 156 GPa. Each 1% of volume changes a by 0.33%, b by 0.32% and c by 0.33%, and the angles too.", "The r²SCAN gap changes by −1 meV when squeezed and by +4 meV when stretched, so dE/d ln V is 0.13 eV and dE/dP is −0.8 meV per GPa. The two sides differ, so that slope is rough.", "The least direct gap changes by +1 meV when squeezed and by +2 meV when stretched, so its dE/d ln V is 0.04 eV and its dE/dP is −0.2 meV per GPa. The two sides differ, so that slope is rough.", "The integral of the spin density's size, which is 1.40 μB per atom, changes by −0.11% when squeezed and by +0.11% when stretched, so d ln m/d ln V is 0.05.", "A slope of under 1 eV in the volume is within the method's error, so even its sign is unsure.", "The remaining notes are on the crystal's structure and ground state.", "Learned potentials relaxed some other structures of this formula and put them higher, and DFT didn't calculate them, so one may still be lower.", "Going by its formulas, the lowest mixture of competing phases holds more trivalent Eu than the crystal does. r²SCAN binds that ion too weakly, and so puts the crystal too low against that mixture.", "The earlier builds can't add it with PAW files that hold 4f electrons in the core. The two runs' gaps are 0.31 eV with the coupling and 0.58 eV without it, and the gap that is given adds that change to the ground state's own."]}, "run_times": {"this_property": ["Our DFT code, r²SCAN relaxation in a fixed cell, 7 runs (20 atoms, 150 k-points, spin-polarised): from 59 s (1 step) to 2.2 min (4 steps) on 16 vCPUs (AMD EPYC), summing to 12 min.", "Our DFT code, r²SCAN single point with band energies, 3 runs (20 atoms, 150 k-points, bands at 59 k-points, spin-polarised): 54 to 71 s each on 16 vCPUs (AMD EPYC), summing to 3.1 min.", "Together these used 4.1 vCPU-hours."]}}